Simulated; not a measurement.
{"material": "amorphous Sc₀.₇Al₀.₃O₁.₅ on GaN", "family": "amorphous insulators on GaN and silicon carbide", "design": {"channel": "GaN", "host": "Sc", "guest": "Al", "share": 0.3, "nitrogen": 0}, "what": "one periodic stack of amorphous Sc₀.₇Al₀.₃O₁.₅ and GaN(0001), with two interfaces", "formula": "Al14Ga120Sc32H18N120O78", "method": "Quenched from the melt with the learned potential PET-MAD, and partly relaxed in r²SCAN with the channel's inner planes held. The barriers use this stack's line-up, HSE06 edges for the channel, and dielectric-dependent PBE0 edges for the vibrating glass. The channel is two mirrored halves, whose backs are capped with hydrogen and face each other across a gap.", "check_against_measurements": {"summary": "Barriers for holes were compared with 18 photoemission values from three groups, mostly of simple oxides on GaN. A change of insulator within one group's values was 0.63 eV off, against 1.03 eV for predicting no change, but among the metal oxides alone it was hardly better than predicting no change. Barriers for electrons failed the same check (1.6 eV off, no better than no change), and oxynitrides, the interface's own dipole and the other properties are unchecked.", "properties": {"barrier for holes": {"bar": "missed, with an error in a change of 0.63 eV, where 0.5 was allowed and predicting no change gives 1.03", "least_change_taken_as_resolved": "0.65 eV"}}, "failed": {"barrier for electrons": "an error in a change of 1.63 eV, against a bar of 0.50 and 1.60 for predicting no change"}}, "known_limit": "Against 12 measured cases on GaN and SiC, ten of this method's conduction edges were within about 0.8 eV, as often high as low. MgO's was about 3 eV too low, and that of an oxide of Al and Ti 1.5 eV too high. So a change in the barrier for electrons between insulators was no better than predicting none.", "caveats": ["By our own rule, a cell is partly crystallised if its cations' strongest Bragg peak is over half a perfect crystal's. Glassy ones have 0.15 to 0.4 of it, and some lie between.", "The hybrid's gaps of these glasses can miss those of real films by about 2 eV either way. Silica's is 9.9 eV against a measured 8.9 (Afanas'ev and Stesmans, 2000), and MgO's barriers on GaN are 2.3 eV for holes and 0.1 for electrons, against a measured 1.2 and 2.8 (Supardan and colleagues, 2019)."], "quench_ps": 13.8, "partly_crystallised": false, "strongest_bragg_peak_of_the_cations": 0.277, "barriers_ev": {"electrons": 1.524, "holes": 1.619}, "r2scan_gap_at_one_k_point_ev": 2.249, "largest_force_left_ev_angstrom": 0.135, "structure_from_learned_potential": {"lattice_angstrom": [[9.567, 5.524, 0.0], [-9.567, 5.524, 0.0], [0.0, 0.0, 46.081]], "sites_fractional": [["Ga", 0.0036, 0.5059, 0.6085], ["Ga", 0.1715, 0.8395, 0.6095], ["Ga", 0.0021, 0.0051, 0.6091], ["Ga", 0.1699, 0.3364, 0.609], ["Ga", 0.3372, 0.6722, 0.608], ["Ga", 0.3374, 0.1707, 0.6095], ["Ga", 0.505, 0.5029, 0.6088], ["Ga", 0.671, 0.8396, 0.6081], ["Ga", 0.5047, 0.0072, 0.609], ["Ga", 0.6711, 0.3381, 0.6084], ["Ga", 0.8347, 0.6742, 0.6101], ["Ga", 0.8363, 0.1723, 0.6078], ["N", 0.1701, 0.6715, 0.5949], ["N", 0.3384, 0.0062, 0.595], ["N", 0.1706, 0.1704, 0.5951], ["N", 0.3366, 0.5027, 0.5952], ["N", 0.5042, 0.8397, 0.5946], ["N", 0.5034, 0.3362, 0.5947], ["N", 0.6685, 0.6715, 0.5949], ["N", 0.8364, 0.0054, 0.5943], ["N", 0.6709, 0.1724, 0.5941], ["N", 0.8362, 0.5073, 0.5953], ["N", 0.0023, 0.8382, 0.5956], ["N", 0.0045, 0.3384, 0.5949], ["Ga", 0.1672, 0.6674, 0.5527], ["Ga", 0.3342, 0.0009, 0.5528], ["Ga", 0.1673, 0.1671, 0.5528], ["Ga", 0.3338, 0.5002, 0.5527], ["Ga", 0.5007, 0.8344, 0.5525], ["Ga", 0.5002, 0.3334, 0.5526], ["Ga", 0.667, 0.6671, 0.5527], ["Ga", 0.8338, 0.0006, 0.5524], ["Ga", 0.6669, 0.1672, 0.5523], ["Ga", 0.8335, 0.5011, 0.5529], ["Ga", 0.0002, 0.8337, 0.5531], ["Ga", 0.0008, 0.334, 0.5526], ["N", 0.0, 0.5, 0.5386], ["N", 0.1667, 0.8333, 0.5386], ["N", 0.0, 0.0, 0.5386], ["N", 0.1667, 0.3333, 0.5386], ["N", 0.3333, 0.6667, 0.5386], ["N", 0.3333, 0.1667, 0.5386], ["N", 0.5, 0.5, 0.5386], ["N", 0.6667, 0.8333, 0.5386], ["N", 0.5, 0.0, 0.5386], ["N", 0.6667, 0.3333, 0.5386], ["N", 0.8333, 0.6667, 0.5386], ["N", 0.8333, 0.1667, 0.5386], ["Ga", 0.0, 0.5, 0.4962], ["Ga", 0.1667, 0.8333, 0.4962], ["Ga", 0.0, 0.0, 0.4962], ["Ga", 0.1667, 0.3333, 0.4962], ["Ga", 0.3333, 0.6667, 0.4962], ["Ga", 0.3333, 0.1667, 0.4962], ["Ga", 0.5, 0.5, 0.4962], ["Ga", 0.6667, 0.8333, 0.4962], ["Ga", 0.5, 0.0, 0.4962], ["Ga", 0.6667, 0.3333, 0.4962], ["Ga", 0.8333, 0.6667, 0.4962], ["Ga", 0.8333, 0.1667, 0.4962], ["N", 0.1667, 0.6667, 0.4823], ["N", 0.3333, 1.0, 0.4823], ["N", 0.1667, 0.1667, 0.4823], ["N", 0.3333, 0.5, 0.4823], ["N", 0.5, 0.8333, 0.4823], ["N", 0.5, 0.3333, 0.4823], ["N", 0.6667, 0.6667, 0.4823], ["N", 0.8333, 1.0, 0.4823], ["N", 0.6667, 0.1667, 0.4823], ["N", 0.8333, 0.5, 0.4823], ["N", 0.0, 0.8333, 0.4823], ["N", 1.0, 0.3333, 0.4823], ["Ga", 0.1667, 0.6667, 0.4398], ["Ga", 0.3333, 1.0, 0.4398], ["Ga", 0.1667, 0.1667, 0.4398], ["Ga", 0.3333, 0.5, 0.4398], ["Ga", 0.5, 0.8333, 0.4398], ["Ga", 0.5, 0.3333, 0.4398], ["Ga", 0.6667, 0.6667, 0.4398], ["Ga", 0.8333, 1.0, 0.4398], ["Ga", 0.6667, 0.1667, 0.4398], ["Ga", 0.8333, 0.5, 0.4398], ["Ga", 0.0, 0.8333, 0.4398], ["Ga", 1.0, 0.3333, 0.4398], ["N", 0.0, 0.5, 0.4259], ["N", 0.1667, 0.8333, 0.4259], ["N", 0.0, 0.0, 0.4259], ["N", 0.1667, 0.3333, 0.4259], ["N", 0.3333, 0.6667, 0.4259], ["N", 0.3333, 0.1667, 0.4259], ["N", 0.5, 0.5, 0.4259], ["N", 0.6667, 0.8333, 0.4259], ["N", 0.5, 0.0, 0.4259], ["N", 0.6667, 0.3333, 0.4259], ["N", 0.8333, 0.6667, 0.4259], ["N", 0.8333, 0.1667, 0.4259], ["Ga", 0.0, 0.5, 0.3834], ["Ga", 0.1667, 0.8333, 0.3834], ["Ga", 0.0, 0.0, 0.3834], ["Ga", 0.1667, 0.3333, 0.3834], ["Ga", 0.3333, 0.6667, 0.3834], ["Ga", 0.3333, 0.1667, 0.3834], ["Ga", 0.5, 0.5, 0.3834], ["Ga", 0.6667, 0.8333, 0.3834], ["Ga", 0.5, 0.0, 0.3834], ["Ga", 0.6667, 0.3333, 0.3834], ["Ga", 0.8333, 0.6667, 0.3834], ["Ga", 0.8333, 0.1667, 0.3834], ["N", 0.1667, 0.6667, 0.3695], ["N", 0.3333, 1.0, 0.3695], ["N", 0.1667, 0.1667, 0.3695], ["N", 0.3333, 0.5, 0.3695], ["N", 0.5, 0.8333, 0.3695], ["N", 0.5, 0.3333, 0.3695], ["N", 0.6667, 0.6667, 0.3695], ["N", 0.8333, 1.0, 0.3695], ["N", 0.6667, 0.1667, 0.3695], ["N", 0.8333, 0.5, 0.3695], ["N", 0.0, 0.8333, 0.3695], ["N", 1.0, 0.3333, 0.3695], ["H", 0.3333, 1.0, 0.3474], ["H", 0.1667, 0.1667, 0.3474], ["H", 0.3333, 0.5, 0.3474], ["H", 0.5, 0.8333, 0.3474], ["H", 0.6667, 0.6667, 0.3474], ["H", 0.6667, 0.1667, 0.3474], ["H", 0.8333, 0.5, 0.3474], ["H", 0.0, 0.8333, 0.3474], ["H", 1.0, 0.3333, 0.3474], ["Ga", 0.9996, 0.4988, 0.0001], ["Ga", 0.1663, 0.8307, 0.0007], ["Ga", 0.0005, 0.9991, 0.9995], ["Ga", 0.1621, 0.328, 0.0005], ["Ga", 0.3333, 0.6627, 0.0001], ["Ga", 0.3318, 0.1645, 0.9994], ["Ga", 0.5027, 0.4967, 0.9999], ["Ga", 0.669, 0.8315, 0.0007], ["Ga", 0.4998, 0.9979, 0.0022], ["Ga", 0.6647, 0.3315, 0.9992], ["Ga", 0.835, 0.6649, 0.0002], ["Ga", 0.8338, 0.1657, 0.0003], ["N", 0.1678, 0.6642, 0.0137], ["N", 0.3322, 0.997, 0.0148], ["N", 0.1655, 0.164, 0.014], ["N", 0.3334, 0.4955, 0.0133], ["N", 0.5004, 0.8297, 0.0141], ["N", 0.4992, 0.33, 0.0139], ["N", 0.6676, 0.664, 0.0139], ["N", 0.8334, 0.9993, 0.0142], ["N", 0.6666, 0.1661, 0.0137], ["N", 0.8322, 0.4981, 0.0141], ["N", 0.0, 0.8323, 0.0137], ["N", 0.9997, 0.3334, 0.0144], ["Ga", 0.1668, 0.6663, 0.0562], ["Ga", 0.3329, 0.9999, 0.0566], ["Ga", 0.1667, 0.1661, 0.0562], ["Ga", 0.3335, 0.4992, 0.056], ["Ga", 0.5001, 0.8326, 0.0565], ["Ga", 0.5, 0.3326, 0.0561], ["Ga", 0.6668, 0.6661, 0.0563], ["Ga", 0.8337, 0.0002, 0.0563], ["Ga", 0.6672, 0.1673, 0.0563], ["Ga", 0.8331, 0.4997, 0.0562], ["Ga", 1.0, 0.8335, 0.0562], ["Ga", 0.0002, 0.3336, 0.0565], ["N", 0.0, 0.5, 0.0703], ["N", 0.1667, 0.8333, 0.0703], ["N", 0.0, 0.0, 0.0703], ["N", 0.1667, 0.3333, 0.0703], ["N", 0.3333, 0.6667, 0.0703], ["N", 0.3333, 0.1667, 0.0703], ["N", 0.5, 0.5, 0.0703], ["N", 0.6667, 0.8333, 0.0703], ["N", 0.5, 0.0, 0.0703], ["N", 0.6667, 0.3333, 0.0703], ["N", 0.8333, 0.6667, 0.0703], ["N", 0.8333, 0.1667, 0.0703], ["Ga", 0.0, 0.5, 0.1127], ["Ga", 0.1667, 0.8333, 0.1127], ["Ga", 0.0, 0.0, 0.1127], ["Ga", 0.1667, 0.3333, 0.1127], ["Ga", 0.3333, 0.6667, 0.1127], ["Ga", 0.3333, 0.1667, 0.1127], ["Ga", 0.5, 0.5, 0.1127], ["Ga", 0.6667, 0.8333, 0.1127], ["Ga", 0.5, 0.0, 0.1127], ["Ga", 0.6667, 0.3333, 0.1127], ["Ga", 0.8333, 0.6667, 0.1127], ["Ga", 0.8333, 0.1667, 0.1127], ["N", 0.1667, 0.6667, 0.1266], ["N", 0.3333, 1.0, 0.1266], ["N", 0.1667, 0.1667, 0.1266], ["N", 0.3333, 0.5, 0.1266], ["N", 0.5, 0.8333, 0.1266], ["N", 0.5, 0.3333, 0.1266], ["N", 0.6667, 0.6667, 0.1266], ["N", 0.8333, 1.0, 0.1266], ["N", 0.6667, 0.1667, 0.1266], ["N", 0.8333, 0.5, 0.1266], ["N", 0.0, 0.8333, 0.1266], ["N", 1.0, 0.3333, 0.1266], ["Ga", 0.1667, 0.6667, 0.1691], ["Ga", 0.3333, 1.0, 0.1691], ["Ga", 0.1667, 0.1667, 0.1691], ["Ga", 0.3333, 0.5, 0.1691], ["Ga", 0.5, 0.8333, 0.1691], ["Ga", 0.5, 0.3333, 0.1691], ["Ga", 0.6667, 0.6667, 0.1691], ["Ga", 0.8333, 1.0, 0.1691], ["Ga", 0.6667, 0.1667, 0.1691], ["Ga", 0.8333, 0.5, 0.1691], ["Ga", 0.0, 0.8333, 0.1691], ["Ga", 1.0, 0.3333, 0.1691], ["N", 0.0, 0.5, 0.183], ["N", 0.1667, 0.8333, 0.183], ["N", 0.0, 0.0, 0.183], ["N", 0.1667, 0.3333, 0.183], ["N", 0.3333, 0.6667, 0.183], ["N", 0.3333, 0.1667, 0.183], ["N", 0.5, 0.5, 0.183], ["N", 0.6667, 0.8333, 0.183], ["N", 0.5, 0.0, 0.183], ["N", 0.6667, 0.3333, 0.183], ["N", 0.8333, 0.6667, 0.183], ["N", 0.8333, 0.1667, 0.183], ["Ga", 0.0, 0.5, 0.2254], ["Ga", 0.1667, 0.8333, 0.2254], ["Ga", 0.0, 0.0, 0.2254], ["Ga", 0.1667, 0.3333, 0.2254], ["Ga", 0.3333, 0.6667, 0.2254], ["Ga", 0.3333, 0.1667, 0.2254], ["Ga", 0.5, 0.5, 0.2254], ["Ga", 0.6667, 0.8333, 0.2254], ["Ga", 0.5, 0.0, 0.2254], ["Ga", 0.6667, 0.3333, 0.2254], ["Ga", 0.8333, 0.6667, 0.2254], ["Ga", 0.8333, 0.1667, 0.2254], ["N", 0.1667, 0.6667, 0.2393], ["N", 0.3333, 1.0, 0.2393], ["N", 0.1667, 0.1667, 0.2393], ["N", 0.3333, 0.5, 0.2393], ["N", 0.5, 0.8333, 0.2393], ["N", 0.5, 0.3333, 0.2393], ["N", 0.6667, 0.6667, 0.2393], ["N", 0.8333, 1.0, 0.2393], ["N", 0.6667, 0.1667, 0.2393], ["N", 0.8333, 0.5, 0.2393], ["N", 0.0, 0.8333, 0.2393], ["N", 1.0, 0.3333, 0.2393], ["H", 0.3333, 1.0, 0.2615], ["H", 0.1667, 0.1667, 0.2615], ["H", 0.3333, 0.5, 0.2615], ["H", 0.5, 0.8333, 0.2615], ["H", 0.6667, 0.6667, 0.2615], ["H", 0.6667, 0.1667, 0.2615], ["H", 0.8333, 0.5, 0.2615], ["H", 0.0, 0.8333, 0.2615], ["H", 1.0, 0.3333, 0.2615], ["Sc", 0.8294, 0.7269, 0.8729], ["O", 0.694, 0.856, 0.6489], ["O", 0.2949, 0.764, 0.852], ["O", 0.6672, 0.8265, 0.9605], ["O", 0.3062, 0.2753, 0.7617], ["Sc", 0.7648, 0.4785, 0.8238], ["O", 0.9128, 0.7594, 0.7434], ["Sc", 0.8073, 0.0818, 0.8769], ["O", 0.8245, 0.8778, 0.6946], ["O", 0.8416, 0.3627, 0.6939], ["Sc", 0.5662, 0.7675, 0.7693], ["Al", 0.3398, 0.9327, 0.787], ["O", 0.8367, 0.4974, 0.743], ["O", 0.9442, 0.6317, 0.8538], ["Sc", 0.1684, 0.0013, 0.8981], ["O", 0.99, 0.5081, 0.9602], ["Al", 0.198, 0.6583, 0.7104], ["O", 0.3681, 0.6814, 0.6473], ["O", 0.1571, 0.6195, 0.7477], ["O", 0.3983, 0.03, 0.7543], ["O", 0.9812, 0.074, 0.7479], ["O", 0.1579, 0.3218, 0.9599], ["O", 0.0976, 0.1019, 0.8011], ["O", 0.3115, 0.3091, 0.8439], ["O", 0.1903, 0.5103, 0.6955], ["O", 0.0681, 0.6997, 0.6985], ["O", 0.3841, 0.0896, 0.8063], ["Sc", 0.4611, 0.2354, 0.7722], ["Sc", 0.9906, 0.1565, 0.9365], ["Sc", 0.8269, 0.8384, 0.9349], ["Sc", 0.8102, 0.0835, 0.729], ["O", 0.84, 0.6714, 0.9592], ["O", 0.7748, 0.8763, 0.8575], ["Al", 0.201, 0.5166, 0.7699], ["Sc", 0.411, 0.9418, 0.8744], ["O", 0.3403, 0.8388, 0.7005], ["Al", 0.7198, 0.3316, 0.7243], ["O", 0.989, 0.8242, 0.9071], ["O", 0.624, 0.6299, 0.7524], ["Sc", 0.3569, 0.5173, 0.6711], ["O", 0.7105, 0.8815, 0.803], ["Al", 0.8431, 0.0212, 0.6683], ["O", 0.8601, 0.3691, 0.836], ["Sc", 0.9494, 0.4709, 0.8781], ["O", 0.9017, 0.626, 0.7987], ["Al", 0.3332, 0.991, 0.9496], ["O", 0.4734, 0.6714, 0.8318], ["O", 0.8304, 0.9992, 0.9125], ["Sc", 0.8873, 0.5601, 0.6746], ["Sc", 0.506, 0.3303, 0.6729], ["O", 0.6781, 0.3471, 0.959], ["Sc", 0.1812, 0.3121, 0.8741], ["O", 0.7148, 0.1878, 0.7427], ["Sc", 0.2733, 0.6291, 0.8858], ["Sc", 0.2415, 0.1029, 0.8286], ["O", 0.89, 0.2728, 0.9004], ["Sc", 0.983, 0.9312, 0.7209], ["O", 0.1613, 0.9987, 0.698], ["O", 0.4776, 0.9753, 0.9618], ["O", 0.506, 0.487, 0.9591], ["O", 0.9814, 0.9995, 0.9597], ["Al", 0.0301, 0.7494, 0.8235], ["Sc", 0.4908, 0.4814, 0.8301], ["O", 0.5316, 0.6788, 0.6902], ["O", 0.1869, 0.8556, 0.6477], ["Sc", 0.5131, 0.8407, 0.6705], ["Al", 0.747, 0.5946, 0.7363], ["O", 0.1735, 0.3425, 0.6502], ["Al", 0.6238, 0.8475, 0.8374], ["O", 0.6704, 0.5584, 0.8497], ["O", 0.0078, 0.8857, 0.8375], ["O", 0.0845, 0.3351, 0.777], ["O", 0.4202, 0.8305, 0.7937], ["O", 0.1281, 0.1605, 0.9024], ["Sc", 0.506, 0.8296, 0.942], ["O", 0.1214, 0.4514, 0.8603], ["O", 0.328, 0.1364, 0.9609], ["Sc", 0.9111, 0.9814, 0.8211], ["O", 0.1835, 0.557, 0.8064], ["Sc", 0.3314, 0.4713, 0.943], ["O", 0.688, 0.0359, 0.6912], ["O", 0.3534, 0.6521, 0.9595], ["O", 0.5753, 0.3673, 0.7394], ["O", 0.5136, 0.4955, 0.649], ["Sc", 0.0194, 0.6744, 0.9343], ["Al", 0.6758, 0.1757, 0.6676], ["Sc", 0.8375, 0.341, 0.9391], ["O", 0.9745, 0.1631, 0.6939], ["O", 0.8209, 0.6759, 0.6502], ["O", 0.9938, 0.499, 0.6483], ["O", 0.6056, 0.982, 0.8567], ["Al", 0.7028, 0.7081, 0.6755], ["O", 0.5668, 0.3904, 0.8041], ["Al", 0.1221, 0.199, 0.7695], ["O", 0.5358, 0.0188, 0.6485], ["Sc", 0.0241, 0.3594, 0.8224], ["O", 0.572, 0.1998, 0.6977], ["O", 0.7174, 0.5715, 0.6979], ["Sc", 0.169, 0.1678, 0.6728], ["Sc", 0.4401, 0.4556, 0.737], ["O", 0.6184, 0.916, 0.7418], ["O", 0.3733, 0.569, 0.7613], ["O", 0.8522, 0.1888, 0.9607], ["Sc", 0.6811, 0.5148, 0.936], ["O", 0.6658, 0.3226, 0.6487], ["O", 0.8326, 0.4938, 0.9116], ["Sc", 0.0109, 0.3548, 0.6743], ["O", 0.3574, 0.3572, 0.6973], ["O", 0.8326, 0.1756, 0.6487], ["Al", 0.3321, 0.7019, 0.8203], ["O", 0.3104, 0.4738, 0.9003], ["Sc", 0.5233, 0.0239, 0.7248], ["Al", 0.1983, 0.87, 0.6839], ["O", 0.1101, 0.6158, 0.9039], ["O", 0.3335, 0.9862, 0.9121], ["O", 0.2711, 0.013, 0.8621], ["O", 0.3379, 0.1904, 0.65], ["O", 0.1604, 0.8167, 0.7954], ["O", 0.4379, 0.8064, 0.902], ["O", 0.9967, 0.0376, 0.6482], ["Sc", 0.0045, 0.6623, 0.7612], ["O", 0.9668, 0.1669, 0.845], ["O", 0.1758, 0.8325, 0.96], ["O", 0.7065, 0.6701, 0.9088]]}, "structure_after_r2scan": {"lattice_angstrom": [[9.567, 5.524, 0.0], [-9.567, 5.524, 0.0], [0.0, 0.0, 46.081]], "sites_fractional": [["Ga", 0.0011, 0.5048, 0.6086], ["Ga", 0.1695, 0.839, 0.6093], ["Ga", 0.9998, 0.0045, 0.6089], ["Ga", 0.1674, 0.3357, 0.609], ["Ga", 0.3351, 0.6717, 0.6077], ["Ga", 0.3351, 0.17, 0.6094], ["Ga", 0.5029, 0.5026, 0.6087], ["Ga", 0.6689, 0.8389, 0.6079], ["Ga", 0.5031, 0.0069, 0.6089], ["Ga", 0.6689, 0.3374, 0.6085], ["Ga", 0.8326, 0.6734, 0.61], ["Ga", 0.8339, 0.1712, 0.608], ["N", 0.1677, 0.6706, 0.595], ["N", 0.3367, 0.0057, 0.5951], ["N", 0.1686, 0.17, 0.5952], ["N", 0.3346, 0.5021, 0.5953], ["N", 0.5024, 0.8393, 0.5946], ["N", 0.5016, 0.3359, 0.5949], ["N", 0.6666, 0.671, 0.5949], ["N", 0.8344, 0.0051, 0.5944], ["N", 0.6694, 0.1724, 0.5943], ["N", 0.8342, 0.5067, 0.5954], ["N", 0.0003, 0.8376, 0.5957], ["N", 0.0021, 0.3374, 0.5951], ["Ga", 0.1667, 0.6673, 0.5527], ["Ga", 0.334, 0.001, 0.5528], ["Ga", 0.1671, 0.1671, 0.5528], ["Ga", 0.3335, 0.5, 0.5528], ["Ga", 0.5006, 0.8345, 0.5525], ["Ga", 0.5001, 0.3333, 0.5527], ["Ga", 0.6669, 0.6671, 0.5527], ["Ga", 0.8336, 0.0007, 0.5523], ["Ga", 0.6668, 0.1673, 0.5524], ["Ga", 0.8333, 0.5011, 0.5529], ["Ga", 0.9999, 0.8337, 0.5531], ["Ga", 0.0005, 0.3339, 0.5527], ["N", 0.0, 0.5, 0.5386], ["N", 0.1667, 0.8333, 0.5386], ["N", 0.0, 0.0, 0.5386], ["N", 0.1667, 0.3333, 0.5386], ["N", 0.3333, 0.6667, 0.5386], ["N", 0.3333, 0.1667, 0.5386], ["N", 0.5, 0.5, 0.5386], ["N", 0.6667, 0.8333, 0.5386], ["N", 0.5, 0.0, 0.5386], ["N", 0.6667, 0.3333, 0.5386], ["N", 0.8333, 0.6667, 0.5386], ["N", 0.8333, 0.1667, 0.5386], ["Ga", 0.0, 0.5, 0.4962], ["Ga", 0.1667, 0.8333, 0.4962], ["Ga", 0.0, 0.0, 0.4962], ["Ga", 0.1667, 0.3333, 0.4962], ["Ga", 0.3333, 0.6667, 0.4962], ["Ga", 0.3333, 0.1667, 0.4962], ["Ga", 0.5, 0.5, 0.4962], ["Ga", 0.6667, 0.8333, 0.4962], ["Ga", 0.5, 0.0, 0.4962], ["Ga", 0.6667, 0.3333, 0.4962], ["Ga", 0.8333, 0.6667, 0.4962], ["Ga", 0.8333, 0.1667, 0.4962], ["N", 0.1667, 0.6667, 0.4823], ["N", 0.3333, 1.0, 0.4823], ["N", 0.1667, 0.1667, 0.4823], ["N", 0.3333, 0.5, 0.4823], ["N", 0.5, 0.8333, 0.4823], ["N", 0.5, 0.3333, 0.4823], ["N", 0.6667, 0.6667, 0.4823], ["N", 0.8333, 1.0, 0.4823], ["N", 0.6667, 0.1667, 0.4823], ["N", 0.8333, 0.5, 0.4823], ["N", 0.0, 0.8333, 0.4823], ["N", 1.0, 0.3333, 0.4823], ["Ga", 0.1667, 0.6667, 0.4398], ["Ga", 0.3333, 1.0, 0.4398], ["Ga", 0.1667, 0.1667, 0.4398], ["Ga", 0.3333, 0.5, 0.4398], ["Ga", 0.5, 0.8333, 0.4398], ["Ga", 0.5, 0.3333, 0.4398], ["Ga", 0.6667, 0.6667, 0.4398], ["Ga", 0.8333, 1.0, 0.4398], ["Ga", 0.6667, 0.1667, 0.4398], ["Ga", 0.8333, 0.5, 0.4398], ["Ga", 0.0, 0.8333, 0.4398], ["Ga", 1.0, 0.3333, 0.4398], ["N", 0.0, 0.5, 0.4259], ["N", 0.1667, 0.8333, 0.4259], ["N", 0.0, 0.0, 0.4259], ["N", 0.1667, 0.3333, 0.4259], ["N", 0.3333, 0.6667, 0.4259], ["N", 0.3333, 0.1667, 0.4259], ["N", 0.5, 0.5, 0.4259], ["N", 0.6667, 0.8333, 0.4259], ["N", 0.5, 0.0, 0.4259], ["N", 0.6667, 0.3333, 0.4259], ["N", 0.8333, 0.6667, 0.4259], ["N", 0.8333, 0.1667, 0.4259], ["Ga", 0.0, 0.5, 0.3834], ["Ga", 0.1667, 0.8333, 0.3834], ["Ga", 0.0, 0.0, 0.3834], ["Ga", 0.1667, 0.3333, 0.3834], ["Ga", 0.3333, 0.6667, 0.3834], ["Ga", 0.3333, 0.1667, 0.3834], ["Ga", 0.5, 0.5, 0.3834], ["Ga", 0.6667, 0.8333, 0.3834], ["Ga", 0.5, 0.0, 0.3834], ["Ga", 0.6667, 0.3333, 0.3834], ["Ga", 0.8333, 0.6667, 0.3834], ["Ga", 0.8333, 0.1667, 0.3834], ["N", 0.1667, 0.6667, 0.3695], ["N", 0.3333, 1.0, 0.3695], ["N", 0.1667, 0.1667, 0.3695], ["N", 0.3333, 0.5, 0.3695], ["N", 0.5, 0.8333, 0.3695], ["N", 0.5, 0.3333, 0.3695], ["N", 0.6667, 0.6667, 0.3695], ["N", 0.8333, 1.0, 0.3695], ["N", 0.6667, 0.1667, 0.3695], ["N", 0.8333, 0.5, 0.3695], ["N", 0.0, 0.8333, 0.3695], ["N", 1.0, 0.3333, 0.3695], ["H", 0.3333, 1.0, 0.3474], ["H", 0.1667, 0.1667, 0.3474], ["H", 0.3333, 0.5, 0.3474], ["H", 0.5, 0.8333, 0.3474], ["H", 0.6667, 0.6667, 0.3474], ["H", 0.6667, 0.1667, 0.3474], ["H", 0.8333, 0.5, 0.3474], ["H", 0.0, 0.8333, 0.3474], ["H", 1.0, 0.3333, 0.3474], ["Ga", 0.9976, 0.4964, 0.9997], ["Ga", 0.1639, 0.8275, 0.0007], ["Ga", 0.9987, 0.9962, 0.9997], ["Ga", 0.1606, 0.3256, 0.0006], ["Ga", 0.3319, 0.6604, 0.0001], ["Ga", 0.3302, 0.1618, 0.9992], ["Ga", 0.5007, 0.4942, 0.9998], ["Ga", 0.6671, 0.8292, 0.0006], ["Ga", 0.4984, 0.9953, 0.0021], ["Ga", 0.6634, 0.3293, 0.9993], ["Ga", 0.833, 0.6624, 0.0002], ["Ga", 0.8326, 0.164, 0.0001], ["N", 0.1662, 0.6616, 0.0136], ["N", 0.3307, 0.9945, 0.0146], ["N", 0.1642, 0.1616, 0.014], ["N", 0.332, 0.4934, 0.0133], ["N", 0.4988, 0.8274, 0.0141], ["N", 0.4976, 0.3277, 0.0138], ["N", 0.666, 0.6618, 0.0138], ["N", 0.8321, 0.9974, 0.0141], ["N", 0.6652, 0.1637, 0.0136], ["N", 0.831, 0.4961, 0.0141], ["N", 0.9984, 0.8297, 0.0137], ["N", 0.9984, 0.3315, 0.0143], ["Ga", 0.1666, 0.6659, 0.0562], ["Ga", 0.3328, 0.9997, 0.0565], ["Ga", 0.1666, 0.1659, 0.0562], ["Ga", 0.3333, 0.4989, 0.056], ["Ga", 0.4999, 0.8324, 0.0565], ["Ga", 0.4997, 0.3324, 0.056], ["Ga", 0.6667, 0.6659, 0.0562], ["Ga", 0.8334, 0.0, 0.0563], ["Ga", 0.6669, 0.167, 0.0562], ["Ga", 0.833, 0.4995, 0.0562], ["Ga", 0.9997, 0.8331, 0.0562], ["Ga", 0.9999, 0.3335, 0.0564], ["N", 0.0, 0.5, 0.0703], ["N", 0.1667, 0.8333, 0.0703], ["N", 0.0, 0.0, 0.0703], ["N", 0.1667, 0.3333, 0.0703], ["N", 0.3333, 0.6667, 0.0703], ["N", 0.3333, 0.1667, 0.0703], ["N", 0.5, 0.5, 0.0703], ["N", 0.6667, 0.8333, 0.0703], ["N", 0.5, 0.0, 0.0703], ["N", 0.6667, 0.3333, 0.0703], ["N", 0.8333, 0.6667, 0.0703], ["N", 0.8333, 0.1667, 0.0703], ["Ga", 0.0, 0.5, 0.1127], ["Ga", 0.1667, 0.8333, 0.1127], ["Ga", 0.0, 0.0, 0.1127], ["Ga", 0.1667, 0.3333, 0.1127], ["Ga", 0.3333, 0.6667, 0.1127], ["Ga", 0.3333, 0.1667, 0.1127], ["Ga", 0.5, 0.5, 0.1127], ["Ga", 0.6667, 0.8333, 0.1127], ["Ga", 0.5, 0.0, 0.1127], ["Ga", 0.6667, 0.3333, 0.1127], ["Ga", 0.8333, 0.6667, 0.1127], ["Ga", 0.8333, 0.1667, 0.1127], ["N", 0.1667, 0.6667, 0.1266], ["N", 0.3333, 1.0, 0.1266], ["N", 0.1667, 0.1667, 0.1266], ["N", 0.3333, 0.5, 0.1266], ["N", 0.5, 0.8333, 0.1266], ["N", 0.5, 0.3333, 0.1266], ["N", 0.6667, 0.6667, 0.1266], ["N", 0.8333, 1.0, 0.1266], ["N", 0.6667, 0.1667, 0.1266], ["N", 0.8333, 0.5, 0.1266], ["N", 0.0, 0.8333, 0.1266], ["N", 1.0, 0.3333, 0.1266], ["Ga", 0.1667, 0.6667, 0.1691], ["Ga", 0.3333, 1.0, 0.1691], ["Ga", 0.1667, 0.1667, 0.1691], ["Ga", 0.3333, 0.5, 0.1691], ["Ga", 0.5, 0.8333, 0.1691], ["Ga", 0.5, 0.3333, 0.1691], ["Ga", 0.6667, 0.6667, 0.1691], ["Ga", 0.8333, 1.0, 0.1691], ["Ga", 0.6667, 0.1667, 0.1691], ["Ga", 0.8333, 0.5, 0.1691], ["Ga", 0.0, 0.8333, 0.1691], ["Ga", 1.0, 0.3333, 0.1691], ["N", 0.0, 0.5, 0.183], ["N", 0.1667, 0.8333, 0.183], ["N", 0.0, 0.0, 0.183], ["N", 0.1667, 0.3333, 0.183], ["N", 0.3333, 0.6667, 0.183], ["N", 0.3333, 0.1667, 0.183], ["N", 0.5, 0.5, 0.183], ["N", 0.6667, 0.8333, 0.183], ["N", 0.5, 0.0, 0.183], ["N", 0.6667, 0.3333, 0.183], ["N", 0.8333, 0.6667, 0.183], ["N", 0.8333, 0.1667, 0.183], ["Ga", 0.0, 0.5, 0.2254], ["Ga", 0.1667, 0.8333, 0.2254], ["Ga", 0.0, 0.0, 0.2254], ["Ga", 0.1667, 0.3333, 0.2254], ["Ga", 0.3333, 0.6667, 0.2254], ["Ga", 0.3333, 0.1667, 0.2254], ["Ga", 0.5, 0.5, 0.2254], ["Ga", 0.6667, 0.8333, 0.2254], ["Ga", 0.5, 0.0, 0.2254], ["Ga", 0.6667, 0.3333, 0.2254], ["Ga", 0.8333, 0.6667, 0.2254], ["Ga", 0.8333, 0.1667, 0.2254], ["N", 0.1667, 0.6667, 0.2393], ["N", 0.3333, 1.0, 0.2393], ["N", 0.1667, 0.1667, 0.2393], ["N", 0.3333, 0.5, 0.2393], ["N", 0.5, 0.8333, 0.2393], ["N", 0.5, 0.3333, 0.2393], ["N", 0.6667, 0.6667, 0.2393], ["N", 0.8333, 1.0, 0.2393], ["N", 0.6667, 0.1667, 0.2393], ["N", 0.8333, 0.5, 0.2393], ["N", 0.0, 0.8333, 0.2393], ["N", 1.0, 0.3333, 0.2393], ["H", 0.3333, 1.0, 0.2615], ["H", 0.1667, 0.1667, 0.2615], ["H", 0.3333, 0.5, 0.2615], ["H", 0.5, 0.8333, 0.2615], ["H", 0.6667, 0.6667, 0.2615], ["H", 0.6667, 0.1667, 0.2615], ["H", 0.8333, 0.5, 0.2615], ["H", 0.0, 0.8333, 0.2615], ["H", 1.0, 0.3333, 0.2615], ["Sc", 0.8161, 0.7165, 0.8733], ["O", 0.6882, 0.854, 0.6487], ["O", 0.2813, 0.7552, 0.8518], ["O", 0.6611, 0.8209, 0.9605], ["O", 0.2902, 0.2668, 0.7615], ["Sc", 0.7505, 0.4712, 0.8233], ["O", 0.9031, 0.7553, 0.7425], ["Sc", 0.7952, 0.0728, 0.8773], ["O", 0.8159, 0.8714, 0.6941], ["O", 0.8285, 0.3516, 0.694], ["Sc", 0.5534, 0.7601, 0.7691], ["Al", 0.3263, 0.9232, 0.7872], ["O", 0.8225, 0.4924, 0.7424], ["O", 0.9303, 0.6266, 0.8535], ["Sc", 0.1613, 0.9946, 0.8996], ["O", 0.9845, 0.5025, 0.9599], ["Al", 0.1869, 0.6536, 0.7102], ["O", 0.3616, 0.6804, 0.6471], ["O", 0.1441, 0.614, 0.7475], ["O", 0.3864, 0.0216, 0.7548], ["O", 0.9661, 0.0669, 0.7483], ["O", 0.1545, 0.3163, 0.9602], ["O", 0.0824, 0.101, 0.8016], ["O", 0.2965, 0.2968, 0.8442], ["O", 0.1817, 0.5063, 0.6956], ["O", 0.0571, 0.6935, 0.6978], ["O", 0.365, 0.0782, 0.8066], ["Sc", 0.4434, 0.2242, 0.7725], ["Sc", 0.9867, 0.1484, 0.9373], ["Sc", 0.8203, 0.8318, 0.9351], ["Sc", 0.7995, 0.0804, 0.7292], ["O", 0.8342, 0.6657, 0.9592], ["O", 0.7634, 0.8658, 0.8575], ["Al", 0.1887, 0.5111, 0.7696], ["Sc", 0.3987, 0.9318, 0.8744], ["O", 0.3296, 0.8341, 0.7005], ["Al", 0.7056, 0.3249, 0.7247], ["O", 0.9797, 0.8166, 0.9071], ["O", 0.6128, 0.6233, 0.7522], ["Sc", 0.3495, 0.5166, 0.6711], ["O", 0.6954, 0.8701, 0.8034], ["Al", 0.8374, 0.0172, 0.6682], ["O", 0.8502, 0.3656, 0.8351], ["Sc", 0.9375, 0.464, 0.8774], ["O", 0.8852, 0.6226, 0.7985], ["Al", 0.3282, 0.984, 0.9498], ["O", 0.4589, 0.6609, 0.8326], ["O", 0.8232, 0.9933, 0.913], ["Sc", 0.8733, 0.5491, 0.6739], ["Sc", 0.5012, 0.3314, 0.673], ["O", 0.6737, 0.3421, 0.9592], ["Sc", 0.1673, 0.3021, 0.8741], ["O", 0.7032, 0.183, 0.7432], ["Sc", 0.2624, 0.6192, 0.8853], ["Sc", 0.2204, 0.0868, 0.8292], ["O", 0.8713, 0.2651, 0.8991], ["Sc", 0.9739, 0.9291, 0.7205], ["O", 0.1522, 0.9945, 0.698], ["O", 0.4733, 0.969, 0.9618], ["O", 0.5, 0.482, 0.9591], ["O", 0.9777, 0.992, 0.9599], ["Al", 0.0161, 0.7422, 0.8231], ["Sc", 0.4755, 0.4687, 0.8307], ["O", 0.5245, 0.6785, 0.6898], ["O", 0.182, 0.855, 0.6476], ["Sc", 0.5067, 0.8401, 0.6702], ["Al", 0.7378, 0.5937, 0.7356], ["O", 0.1672, 0.3404, 0.6501], ["Al", 0.6105, 0.8358, 0.838], ["O", 0.6558, 0.5474, 0.8502], ["O", 0.0034, 0.8852, 0.8364], ["O", 0.07, 0.3297, 0.776], ["O", 0.4071, 0.8214, 0.7938], ["O", 0.117, 0.1518, 0.9025], ["Sc", 0.5006, 0.8239, 0.9414], ["O", 0.1095, 0.4426, 0.8598], ["O", 0.3228, 0.1299, 0.9606], ["Sc", 0.8966, 0.9737, 0.8209], ["O", 0.1716, 0.5486, 0.8062], ["Sc", 0.3254, 0.4664, 0.9428], ["O", 0.6801, 0.0328, 0.6915], ["O", 0.3496, 0.6478, 0.9595], ["O", 0.5579, 0.3542, 0.7399], ["O", 0.5084, 0.4966, 0.649], ["Sc", 0.0126, 0.6686, 0.934], ["Al", 0.6721, 0.1763, 0.6683], ["Sc", 0.8308, 0.3353, 0.9387], ["O", 0.9665, 0.1565, 0.6941], ["O", 0.8137, 0.6704, 0.6502], ["O", 0.9854, 0.4929, 0.6485], ["O", 0.5936, 0.9714, 0.8569], ["Al", 0.6927, 0.7025, 0.6749], ["O", 0.5512, 0.38, 0.8045], ["Al", 0.1075, 0.1935, 0.7694], ["O", 0.5333, 0.0198, 0.6484], ["Sc", 0.0106, 0.3495, 0.8221], ["O", 0.562, 0.1956, 0.6976], ["O", 0.702, 0.562, 0.6975], ["Sc", 0.1645, 0.1653, 0.6727], ["Sc", 0.4283, 0.4469, 0.7372], ["O", 0.6072, 0.9114, 0.742], ["O", 0.3606, 0.562, 0.7609], ["O", 0.8489, 0.1855, 0.9605], ["Sc", 0.6747, 0.5082, 0.9363], ["O", 0.664, 0.3251, 0.649], ["O", 0.8244, 0.489, 0.9115], ["Sc", 0.0034, 0.3494, 0.6744], ["O", 0.3504, 0.3555, 0.6971], ["O", 0.8272, 0.1719, 0.6489], ["Al", 0.3193, 0.6926, 0.8204], ["O", 0.2963, 0.4637, 0.9004], ["Sc", 0.5125, 0.0181, 0.725], ["Al", 0.1874, 0.8649, 0.6837], ["O", 0.0988, 0.6074, 0.9032], ["O", 0.3272, 0.9777, 0.9125], ["O", 0.2609, 0.007, 0.8633], ["O", 0.3334, 0.1912, 0.6498], ["O", 0.1462, 0.8068, 0.7951], ["O", 0.426, 0.7951, 0.9018], ["O", 0.9918, 0.0359, 0.6481], ["Sc", 0.991, 0.6562, 0.761], ["O", 0.9516, 0.1582, 0.8455], ["O", 0.1701, 0.8267, 0.96], ["O", 0.696, 0.6623, 0.9093]]}, "definitions": "The barrier for holes is the channel's valence edge less the insulator's, and that for electrons is the insulator's conduction edge less the channel's. By our own rule, the glass's valence edge passes over one filled level for every 20 anions, which in oxides usually puts it 0.2 to 0.7 eV under the highest, and with nitrogen can put it further. Its conduction edge passes over up to as many empty levels that are spread over fewer than ten atoms.", "run_times": ["r²SCAN and HSE06 on the channel's crystal (4 atoms): 11 s on 16 vCPUs (Intel Xeon).", "melt, quench and vibrations of the glass with PET-MAD, 6 runs (110 atoms): 3,512 to 3,776 s each on 4 vCPUs (AMD EPYC).", "r²SCAN relaxation of the glass in the DFT code, 6 runs (110 atoms): 151 to 468 s each on 16 vCPUs (AMD EPYC).", "levels of the glass in the DFT code, once with HSE06 and twice with dielectric-dependent PBE0, 6 runs (110 atoms): 297 to 659 s each on 16 vCPUs (AMD EPYC, Intel Xeon).", "melt and quench of the insulator on the channel with PET-MAD, 10 runs (292 atoms): 882 to 1,529 s each on 16 vCPUs (AMD EPYC, Intel Xeon).", "r²SCAN relaxation of the stack in the DFT code, 10 runs (382 atoms): 391 to 1,156 s each on 16 vCPUs (Intel Xeon)."]}